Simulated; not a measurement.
{"formula": "Sr3Ga3TaSi2O14", "space_group": "P321", "property": "the electronic and static permittivities, Born charges and optical vibrations at Γ", "method": {"name": "the dielectric response, starting from the crystal as relaxed in r²SCANh", "program": "our DFT code", "run_in": "r²SCANh", "by_quantity": ["birefringence: r²SCANh, of the electrons alone, at long wavelengths; in size", "refractive index: r²SCANh, of the electrons alone, at long wavelengths"], "in_general": "Perturbation theory gives the electronic permittivity and, except in most magnets, the Born charges. Where it can't take the ground state's functional, another stands in. Harmonic vibrations give the ions' part. Against measurements, r²SCAN's electronic permittivity was typically 5% off (HSE06's 2%), at worst 31% high or 66% low, and the top frequency 3%. Across 120 crystals, r²SCAN's static permittivity was typically 4% off below 20, and 21% above. Our DFT code gives the electrons' response and force constants. A repeat uses VASP. Our own scripts take slopes where runs give only forces or Berry phases, impose symmetry and sum rules, find the modes, and apply Gonze and Lee's formulas.", "caveats": ["Our DFT code calculated the response to a field and the vibrations at Γ by perturbation theory in r²SCANh, for the relaxed crystal. The force constants come from a coarser k-mesh than usual, and are corrected by the change that r²SCAN shows between the two. The field's k-mesh was a little too coarse. So the response is corrected by two thirds of the change that r²SCAN shows from that mesh to a converged one, since HSE06's electronic permittivity changed by about that share in our tests.", "Those differ slightly, which adds to the error of any difference between the runs, and can by itself fail a check."]}, "values": {"electronic_permittivity": 3.12, "static_permittivity": 13.1, "refractive_index": 1.767, "birefringence": 0.053, "lowest_optical_vibration_at_Γ_in_cm⁻¹": 64, "highest_vibration_at_Γ_without_the_longitudinal_shift_in_cm⁻¹": 1011, "highest_vibration_at_Γ_with_the_longitudinal_shift_in_cm⁻¹": 1048}, "structure": {"cell": {"a": 8.289, "c": 5.069}, "sites": [["Sr", "3e", 0.4281, 0, 0], ["Ga", "3f", 0.7457, 0, 0.5], ["Ta", "1a", 0, 0, 0], ["Si", "2d", "1/3", "2/3", 0.5358], ["O", "2d", "1/3", "2/3", 0.2217], ["O", "6g", 0.095, 0.2215, 0.2312], ["O", "6g", 0.1669, 0.6926, 0.6685]], "relaxed_in": "r²SCANh", "starting_structure": "a measured one from the Crystallography Open Database"}, "notes_on_the_results": {"notes": ["Our DFT code calculated the response to a field and the vibrations at Γ by perturbation theory in r²SCANh, for the relaxed crystal. The force constants come from a coarser k-mesh than usual, and are corrected by the change that r²SCAN shows between the two. The field's k-mesh was a little too coarse. So the response is corrected by two thirds of the change that r²SCAN shows from that mesh to a converged one, since HSE06's electronic permittivity changed by about that share in our tests. Uncorrected, its mean is 3.10.", "Electronic permittivity ε∞, with the ions held: 3.06 in the plane of a and b and 3.25 along c, with a mean of 3.12. Well below the gap and above the vibrations, the mean gives a refractive index of 1.767, and the birefringence is 0.053, with the higher index for a field along c.", "Born charges in e, as means over directions, with their range over an element's sites: Sr +2.51, Ga +2.97, Ta +5.94, Si +3.12, O −2.20 to −1.83.", "Static permittivity, with the ions free and the cell held: 11.2 in the plane of a and b and 17.0 along c, with a mean of 13.1. Of the 9.98 that the ions add to the mean, 2.03 comes from the vibration at 185 cm⁻¹ (kinetic energy 56% O, 24% Ga and 14% Sr) and 2.03 from that at 64 cm⁻¹ (70% O and 20% Sr). The polar vibrations' mean frequency, weighted by what each adds and taken over inverse squares, is 113 cm⁻¹.", "Optical vibrations at Γ, without the longitudinal shift, run from 64 to 1011 cm⁻¹, and number 66. The lowest one's kinetic energy is 70% O and 20% Sr, and the highest one's 57% O and 43% Si. With the field that a long polar wave brings, the highest frequency in any direction is 1048 cm⁻¹."]}, "run_times": {"this_calculation": ["Our DFT code, r²SCANh DFPT Γ-point phonons with their ground state (23 atoms, 16 k-points): 19 min on 16 vCPUs (AMD EPYC).", "Our DFT code, r²SCAN DFPT Γ-point phonons with their ground state, 2 runs (23 atoms): 39 s (16 k-points) and 39 s (36 k-points) on 16 vCPUs.", "Our DFT code, r²SCANh single point (23 atoms, 9 k-points): 15 s on 16 vCPUs (AMD EPYC).", "Our DFT code, r²SCANh DFPT permittivity and Born charges with their ground state (23 atoms, 9 k-points): 2.3 min on 16 vCPUs (AMD EPYC).", "Our DFT code, r²SCAN DFPT permittivity and Born charges with their ground state (23 atoms, 9 k-points): 55 s on 4 vCPUs (AMD EPYC).", "Our DFT code, r²SCAN DFPT permittivity and Born charges with their ground state (23 atoms, 36 k-points, 36-point k-mesh for the density and further k-points of its own for the field's response): 13 s on 16 vCPUs (AMD EPYC).", "Together these used 6.2 vCPU-hours."]}}